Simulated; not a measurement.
{"material": "amorphous SiO₂/largely crystalline HfO₂ with an oxide layer of 75% Pb and 25% Ce", "family": "dipole layers between amorphous silica and largely crystalline hafnia", "design": {"dopant": "Pb", "codopant": "Ce", "share": 25}, "added_cations_1e14_per_cm2": {"Ce": 1.81, "Pb": 5.44}, "method": "Learned potentials made this structure. NEP89 quenched the two films, and PET-MAD relaxed them, and then, with every mass set to 25 u, melted the middle of the stack at 5000 K, held it at 3200 K for 4.5 ps, cooled it to 1400 K in 9 ps and then to 100 K, and relaxed it. r²SCAN at 500 eV (PAW, Γ point, dipole correction) then relaxed it for up to 12 steps, towards 0.12 eV/Å. Atoms tagged 0 stayed where the potentials put them, and those tagged 2 moved as one body. The undoped stacks' and crystalline oxides' values were calculated beforehand in the DFT code, with the same PAW files. A threshold shift is the vacuum step of a blank, which is the same stack with a layer of HfO₂, less this stack's.", "check_against_measurements": "This method missed its check: for six elements, differences between mean shifts were 0.32 V off, where 0.25 was allowed and predicting no change gives 0.44. That supports a large change's direction, and not its size. The other quantities are unchecked. No measured shift was compared for Ce. No measured shift was compared for Pb.", "limits": "There is no silicon channel, gate metal or fixed charge, and the layer was put at the interface by hand. The potentials have no explicit long-range electrostatics. PET-MAD's energies favour large dipoles more than r²SCAN's do, so it probably exaggerates differences between layers. The slab's free faces can set its gap. The melt's height is fixed by an assumed volume for each oxide, which the added thickness mostly repeats.", "note": "This is one small glass. Its step scatters from glass to glass by 0.6 to 1.2 V, depending on the layer, so only the mean of many is a prediction. A state's shares are as the DFT code divides it among the atoms, and another division would give other shares.", "zero_of_the_shifts": "The blank only adds HfO₂ to HfO₂, which should shift nothing, yet its vacuum step lies 0.26 ± 0.05 V from that of the stack with no layer, for an unknown cause. So the zero of these shifts is unsure by about that much, and those from the blank were mostly more negative than the measured ones.", "threshold_shift_of_all_cells_V": {"mean": -0.707, "standard_error": 0.065, "cells": 122, "mean_from_the_stack_with_no_layer": -0.448}, "r2SCAN": {"vacuum_step_hafnia_less_silica_eV": -1.008, "slab_gap_eV": 1.489, "highest_filled_state_shares": {"O": 0.88, "Si": 0.01, "Hf": 0.02, "Pb": 0.08, "Ce": 0.01}, "lowest_empty_state_shares": {"O": 0.04, "Si": 0.0, "Hf": 0.0, "Pb": 0.0, "Ce": 0.96}, "threshold_shift_V": -0.783, "largest_force_left_eV_per_angstrom": 0.192, "dopants": {"Ce": {"effective_coordination_number": 5.57, "oxygen_bond_angstrom": 2.232, "share_of_its_oxygens_on_Si": 0.42, "share_of_its_oxygens_on_Hf": 0.5}, "Pb": {"effective_coordination_number": 3.54, "oxygen_bond_angstrom": 2.326, "share_of_its_oxygens_on_Si": 0.72, "share_of_its_oxygens_on_Hf": 0.39}}, "Si_O_Si_bridges": 40, "oxygens_on_one_Si": 16, "O_O_bonds": 0}, "structure_from_the_learned_potentials": {"cell_angstrom": [10.5, 10.5, 30.0], "elements": "O O Si O Si O Si O O O O Si O Si O O Si O O O O O O Si O O O O Si O O O Si Si Si O O Si O O Si O Si O O Si Si O O Si O Si Si O Si Si O O O O O O O O O O O Si O O Si Si Hf O O Hf O Hf Hf O O O O O O Hf O Hf O O O O O Hf Hf O Hf Hf O O Hf Hf O O Hf Hf Hf O O Hf O Hf O O O O O O Hf Hf O O O Hf O Hf O O O O O O O O O O O O Hf O O O Hf Hf Pb Pb Pb O O Ce O O O O O Pb O O O Pb Pb Ce", "tags": "111000110001001010101111110011110111101001001100010100001011100110110101222222112212222211212222122111211211212111222212121211211121111121121121111111111111111111", "positions_angstrom": [[7.335, 2.71, 10.596], [3.562, 7.678, 11.702], [0.512, 6.262, 11.022], [10.055, 2.446, 9.214], [4.059, 4.326, 6.264], [10.076, 6.903, 8.056], [3.238, 6.085, 11.713], [5.217, 1.91, 12.868], [9.13, 8.247, 6.177], [6.52, 6.773, 8.019], [8.006, 0.011, 6.109], [4.364, 8.79, 10.861], [5.602, 4.932, 6.198], [1.937, 6.441, 5.956], [1.156, 7.346, 10.002], [5.473, 0.71, 6.847], [9.572, 3.814, 17.26], [7.048, 4.171, 8.251], [7.393, 6.755, 12.69], [9.766, 10.467, 7.962], [9.318, 0.476, 10.508], [5.515, 8.048, 10.059], [3.545, 9.614, 9.719], [2.89, 0.599, 9.649], [4.881, 3.393, 9.659], [9.737, 6.886, 11.745], [3.003, 5.303, 5.418], [2.064, 6.485, 7.581], [0.334, 0.764, 11.17], [8.538, 1.194, 14.187], [2.109, 3.369, 9.624], [3.429, 5.544, 10.187], [3.913, 1.186, 6.691], [8.303, 7.732, 11.808], [6.483, 3.82, 9.77], [4.88, 9.911, 11.963], [1.645, 5.952, 12.107], [9.46, 9.825, 6.472], [6.657, 5.155, 10.657], [7.665, 1.368, 8.304], [1.809, 9.397, 6.214], [7.999, 7.956, 10.186], [6.841, 5.403, 7.196], [6.835, 9.361, 8.223], [8.561, 9.097, 12.649], [0.577, 3.288, 10.142], [6.793, 7.977, 9.078], [0.389, 10.054, 5.688], [3.007, 0.001, 5.981], [3.055, 0.206, 15.463], [3.948, 2.685, 5.972], [3.506, 4.187, 9.316], [1.074, 7.456, 8.417], [0.328, 6.162, 5.651], [9.141, 1.09, 8.978], [9.542, 6.713, 6.529], [3.253, 0.448, 13.82], [3.537, 4.511, 7.745], [3.36, 1.282, 11.092], [3.163, 1.708, 16.168], [0.037, 4.819, 10.368], [3.166, 1.264, 8.136], [1.465, 8.93, 7.776], [0.492, 2.383, 11.513], [3.92, 5.193, 12.811], [2.218, 7.992, 5.452], [0.582, 10.428, 12.494], [8.127, 1.544, 15.729], [8.254, 5.712, 6.416], [1.298, 0.447, 9.9], [6.946, 0.243, 7.353], [4.12, 0.805, 12.473], [9.816, 8.845, 24.144], [2.812, 2.348, 22.576], [8.061, 4.752, 24.571], [8.064, 0.938, 23.056], [9.81, 2.35, 22.573], [4.563, 0.938, 23.059], [4.677, 5.113, 19.341], [7.972, 1.557, 20.876], [2.812, 7.596, 22.559], [1.064, 9.99, 24.576], [6.151, 6.686, 19.035], [8.067, 9.994, 24.577], [9.814, 5.068, 22.757], [6.314, 8.846, 24.148], [6.312, 10.322, 22.767], [1.065, 6.183, 23.039], [0.646, 4.268, 17.208], [4.503, 3.672, 20.777], [4.56, 9.993, 24.582], [9.836, 0.736, 18.99], [9.819, 7.596, 22.556], [2.814, 3.601, 24.157], [6.313, 3.604, 24.152], [8.062, 2.308, 24.528], [2.86, 2.474, 20.398], [9.812, 3.602, 24.155], [9.815, 10.322, 22.761], [8.121, 6.478, 20.829], [5.018, 2.872, 16.79], [7.918, 5.622, 18.883], [4.565, 2.306, 24.533], [4.525, 1.14, 20.901], [6.438, 8.074, 20.428], [1.064, 0.937, 23.055], [9.807, 2.23, 20.355], [1.196, 6.329, 20.877], [1.064, 7.547, 24.515], [9.969, 7.609, 20.424], [1.064, 4.746, 24.573], [1.305, 5.036, 19.104], [1.028, 1.132, 20.954], [9.852, 8.085, 15.295], [6.314, 5.069, 22.751], [8.066, 7.554, 24.51], [6.309, 2.348, 22.572], [2.816, 5.066, 22.759], [2.892, 7.719, 20.437], [8.064, 6.186, 23.037], [4.122, 3.898, 15.245], [4.565, 4.75, 24.573], [2.624, 1.055, 18.947], [2.813, 8.844, 24.147], [1.109, 8.882, 20.827], [8.465, 9.563, 18.272], [1.059, 2.303, 24.529], [5.45, 4.584, 17.537], [4.125, 9.843, 16.31], [9.311, 2.555, 16.283], [6.316, 7.599, 22.558], [0.997, 3.555, 20.388], [1.535, 10.054, 15.609], [8.51, 5.01, 16.928], [9.986, 6.099, 19.033], [2.595, 8.962, 18.69], [4.567, 7.553, 24.51], [6.496, 9.587, 18.861], [6.135, 2.42, 20.443], [2.814, 10.321, 22.763], [10.426, 8.776, 18.479], [4.572, 8.909, 20.418], [4.564, 6.185, 23.038], [1.107, 10.262, 19.392], [1.361, 8.003, 16.765], [2.024, 3.379, 15.106], [5.536, 4.129, 13.587], [3.026, 3.811, 18.784], [6.762, 4.217, 19.78], [9.941, 9.852, 14.227], [8.137, 7.664, 17.721], [8.398, 8.942, 20.302], [9.206, 3.523, 18.845], [8.322, 0.11, 16.505], [2.911, 6.318, 18.908], [7.899, 6.946, 15.641], [4.495, 6.422, 20.971], [5.48, 1.849, 18.53], [6.667, 2.232, 15.877], [8.224, 4.699, 12.076], [7.23, 0.886, 11.99], [4.462, 10.28, 18.572]]}, "structure_after_r2SCAN": {"cell_angstrom": [10.5, 10.5, 30.0], "elements": "O O Si O Si O Si O O O O Si O Si O O Si O O O O O O Si O O O O Si O O O Si Si Si O O Si O O Si O Si O O Si Si O O Si O Si Si O Si Si O O O O O O O O O O O Si O O Si Si Hf O O Hf O Hf Hf O O O O O O Hf O Hf O O O O O Hf Hf O Hf Hf O O Hf Hf O O Hf Hf Hf O O Hf O Hf O O O O O O Hf Hf O O O Hf O Hf O O O O O O O O O O O O Hf O O O Hf Hf Pb Pb Pb O O Ce O O O O O Pb O O O Pb Pb Ce", "tags": "111000110001001010101111110011110111101001001100010100001011100110110101222222112212222211212222122111211211212111222212121211211121111121121121111111111111111111", "positions_angstrom": [[7.359, 2.715, 10.575], [3.44, 7.703, 11.594], [0.549, 6.228, 11.024], [10.055, 2.446, 9.214], [4.059, 4.326, 6.264], [10.076, 6.903, 8.056], [3.296, 6.092, 11.692], [5.178, 1.852, 12.726], [9.13, 8.247, 6.177], [6.52, 6.773, 8.019], [8.006, 0.011, 6.109], [4.308, 8.79, 10.814], [5.602, 4.932, 6.198], [1.937, 6.441, 5.956], [1.178, 7.315, 9.996], [5.473, 0.71, 6.847], [9.294, 3.631, 16.747], [7.048, 4.171, 8.251], [7.458, 6.689, 12.656], [9.766, 10.467, 7.962], [9.298, 0.482, 10.497], [5.556, 8.095, 10.113], [3.549, 9.599, 9.626], [2.851, 0.562, 9.594], [4.896, 3.365, 9.64], [9.805, 6.891, 11.76], [3.003, 5.303, 5.418], [2.064, 6.485, 7.581], [0.305, 0.759, 11.159], [8.044, 1.079, 13.806], [2.106, 3.38, 9.593], [3.478, 5.514, 10.181], [3.913, 1.186, 6.691], [8.338, 7.655, 11.73], [6.488, 3.82, 9.761], [4.716, 9.883, 11.967], [1.7, 5.852, 12.082], [9.46, 9.825, 6.472], [6.676, 5.143, 10.658], [7.665, 1.368, 8.304], [1.809, 9.397, 6.214], [8.044, 7.85, 10.114], [6.841, 5.403, 7.196], [6.835, 9.361, 8.223], [8.458, 9.076, 12.489], [0.587, 3.29, 10.125], [6.793, 7.977, 9.078], [0.389, 10.054, 5.688], [3.007, 0.001, 5.981], [2.643, 0.268, 15.184], [3.948, 2.685, 5.972], [3.522, 4.166, 9.309], [1.074, 7.456, 8.417], [0.328, 6.162, 5.651], [9.141, 1.09, 8.978], [9.542, 6.713, 6.529], [2.966, 0.574, 13.585], [3.537, 4.511, 7.745], [3.342, 1.317, 10.962], [2.353, 1.741, 15.84], [0.027, 4.807, 10.366], [3.166, 1.264, 8.136], [1.465, 8.93, 7.776], [0.526, 2.376, 11.492], [4.145, 5.423, 12.808], [2.218, 7.992, 5.452], [0.448, 10.463, 12.516], [7.621, 1.411, 15.361], [8.254, 5.712, 6.416], [1.272, 0.379, 9.906], [6.946, 0.243, 7.353], [4.008, 0.826, 12.371], [9.631, 8.624, 23.625], [2.628, 2.127, 22.056], [7.876, 4.531, 24.052], [7.88, 0.717, 22.536], [9.626, 2.129, 22.053], [4.378, 0.717, 22.54], [4.501, 4.919, 18.82], [7.793, 1.367, 20.337], [2.628, 7.375, 22.04], [0.879, 9.769, 24.057], [5.925, 6.492, 18.517], [7.882, 9.773, 24.058], [9.63, 4.848, 22.237], [6.13, 8.626, 23.629], [6.128, 10.102, 22.247], [0.881, 5.962, 22.52], [0.374, 4.066, 16.648], [4.291, 3.476, 20.261], [4.376, 9.772, 24.062], [9.669, 0.525, 18.471], [9.634, 7.375, 22.037], [2.63, 3.38, 23.638], [6.129, 3.384, 23.633], [7.877, 2.087, 24.009], [2.685, 2.247, 19.894], [9.628, 3.381, 23.635], [9.631, 10.102, 22.241], [7.936, 6.273, 20.301], [4.378, 2.7, 16.518], [7.726, 5.47, 18.36], [4.381, 2.085, 24.013], [4.349, 0.925, 20.404], [6.268, 7.851, 19.938], [0.88, 0.716, 22.535], [9.629, 2.013, 19.828], [1.006, 6.1, 20.355], [0.879, 7.326, 23.995], [9.795, 7.398, 19.911], [0.88, 4.525, 24.053], [1.089, 4.8, 18.543], [0.846, 0.915, 20.432], [9.516, 8.005, 15.019], [6.129, 4.848, 22.232], [7.882, 7.333, 23.991], [6.125, 2.128, 22.053], [2.631, 4.845, 22.239], [2.697, 7.475, 19.923], [7.88, 5.966, 22.518], [3.751, 3.55, 14.759], [4.381, 4.529, 24.054], [2.454, 0.828, 18.461], [2.629, 8.624, 23.628], [0.93, 8.667, 20.328], [8.274, 9.381, 17.859], [0.875, 2.082, 24.01], [5.105, 4.418, 16.952], [3.919, 10.194, 15.993], [8.909, 2.367, 15.818], [6.131, 7.378, 22.039], [0.848, 3.33, 19.828], [1.287, 9.828, 15.304], [8.262, 4.853, 16.414], [9.832, 5.886, 18.506], [2.428, 8.712, 18.195], [4.383, 7.332, 23.991], [6.335, 9.381, 18.455], [5.958, 2.257, 19.938], [2.629, 10.1, 22.244], [10.241, 8.562, 17.997], [4.387, 8.674, 19.98], [4.38, 5.964, 22.518], [0.944, 10.033, 18.883], [1.055, 7.71, 16.294], [1.603, 3.346, 14.482], [5.496, 3.973, 13.598], [2.908, 3.498, 18.155], [6.533, 4.035, 19.202], [9.644, 9.873, 14.124], [7.955, 7.464, 17.392], [8.248, 8.764, 19.873], [9.018, 3.341, 18.35], [7.956, -0.039, 16.101], [2.694, 6.048, 18.397], [7.512, 6.889, 15.201], [4.305, 6.202, 20.455], [5.244, 1.664, 18.106], [6.174, 2.058, 15.58], [8.196, 4.548, 12.077], [7.023, 0.709, 11.694], [4.309, 10.081, 18.214]]}, "run_times": ["melt and quench of 2 cells with the learned potential PET-MAD, 64 runs (162 atoms): 2,190 to 7,304 s each on 4 vCPUs (AMD EPYC, Intel Xeon).", "r²SCAN relaxation, 128 runs (162 atoms): 320 to 14,587 s each on 16 vCPUs (AMD EPYC, Intel Xeon).", "HSE06 single point, 3 runs (162 atoms): 591 to 923 s each on 16 vCPUs (AMD EPYC)."]}